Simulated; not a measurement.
{"formula": "Sc2AuZn", "space_group": "Pmmn", "property": "orbital make-up of the electronic states", "method": {"name": "r²SCAN, with Löwdin's projections of the states", "program": "our DFT code", "known_error": "In our tests on 61 crystals, our DFT code and VASP agreed within 0.05 eV on a centre and 1 point on a share nine times in ten, but another choice of orbitals often changes a share by 10 to 60% of itself, and typically moves a centre by 0.1 eV, or by 0.3 for an early metal's d and 0.7 for a metal's p."}, "notes": ["Our DFT code projects the states on free atoms' orbitals, made orthogonal by Löwdin's method, and our own script averages over energy, so counts and shares are approximate.", "A shell's centre is the mean energy of the middle 80% of its filled states, over all its element's atoms, and its marks are the means around their 10% and 90% points. Its count includes its share of the bonds, so a formally empty shell has one too.", "In our tests against measurement (in arXiv:1505.05245 and arXiv:2007.11150), r²SCAN put the d states of Zn and Cd 1.6 to 3.2 eV too high.", "Energies are from the Fermi level, and states are counted down to −12 eV, or −17 for Sc 3d and Zn 3d. A shell may have gaps between its marks, so its centre is a mean and needn't be a level. Weight in a distant band can pull a mark far out, and the centre too.", "Densities of states are of both spins, and are converged to about 5%, except beside narrow peaks and in dips. Those at the Fermi level are averaged over about 0.1 eV, so beside a steep edge they take in its tail.", "The rest of the states lies in shells that aren't named, such as most elements' outer s, or in no orbital, as between the atoms. Most metals' empty p shells aren't projected on, so their neighbours' counts and shares take in part of that weight.", "The d shell of Sc is wide enough to take in part of the neighbours' states, so its weight in the filled states and at the Fermi level can be too high.", "These states are calculated without spin–orbit coupling, which would split Au 5d."], "structure": {"origin_choice": 2, "cell": {"a": 4.676, "b": 6.54, "c": 4.928}, "sites": [["Sc", "4e", 0.25, 0.5036, 0.2229], ["Au", "2a", 0.25, 0.25, 0.6819], ["Zn", "2b", 0.25, 0.75, 0.6991]], "relaxed_in": "r²SCAN", "starting_structure": "a calculated one from the Alexandria database"}, "values": {"filled_shells": {"Sc 3d": {"electrons_per_atom": 2.0, "centre_eV": -1.95, "lower_mark_eV": -5.5, "upper_mark_eV": -0.3}, "Au 5d": {"electrons_per_atom": 9.5, "centre_eV": -5.27, "lower_mark_eV": -5.8, "upper_mark_eV": -4.6}, "Zn 3d": {"electrons_per_atom": 9.9, "centre_eV": -7.38, "lower_mark_eV": -7.5, "upper_mark_eV": -7.2}}, "states_at_the_fermi_level_per_eV_per_atom": 0.3, "mean_states_per_eV_per_atom_in_ranges_from_the_fermi_level": {"−1.5 to 0 eV": 0.65, "−0.3 to 0 eV": 0.47, "0 to 0.3 eV": 0.39, "0 to 1.5 eV": 0.92}, "shares_at_the_fermi_level_percent": {"Sc 3d": 65, "Au 5d": 3, "Zn 3d": 1, "the rest": 31}, "states_at_the_fermi_level_per_eV_per_atom_of_its_element": {"Sc 3d": 0.39, "Au 5d": 0.041, "Zn 3d": 0.006}}, "ground_state": {"method": "r²SCAN", "program": "our DFT code", "energy_above_hull_meV_per_atom": 0, "magnetic_order": "none"}, "notes_on_the_results": {"notes": ["Within 1.5 eV of the Fermi level the density of states, per eV and atom and averaged over about 0.1 eV, is highest (2.01) at +0.60 eV. It stays above half of that from +0.43 to +0.72 eV. Within 1.5 eV of the Fermi level it is lowest (0.30) at the Fermi level."]}, "run_times": {"this_property": ["Our DFT code, r²SCAN single point with density of states (8 atoms, 336 k-points, 1,820-point k-mesh for the density of states): 39 s on 16 vCPUs (Intel Xeon)."]}}